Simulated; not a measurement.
{"title": "Diffusion of Pd through Re, by vacancies", "series": ["Guests in Re, on the host's site", "Pd in elemental metals, on the host's site"], "method": "Plane-wave PAW DFT in our DFT code, in a neutral periodic cell of the ideal crystal, of fixed size, at 0 K, with no zero-point energy or spin–orbit coupling. The learned potential PET-OMat-S 1.0 proposed starting structures, and gives none of the values. r²SCAN relaxed them with quicker settings: a 2×2×2 k-mesh, a smearing of 0.2 eV, coarser grids, larger cores for a host's late metals, and plane waves that fade out around 390 eV. r²SCAN's energies are single points at those structures, on a 6×6×5 mesh (interpolated from a coarser one) with that cutoff at 450 eV and a search for lower electronic and magnetic states, and are extrapolated from a smearing of 0.1 eV to none. PBEsol, RPBE and optB86b-vdW gave single points on the coarse mesh, with spin only where r²SCAN has moments and with those structures stretched to each one's own lattice, and take r²SCAN's correction for the mesh.", "search": "The potential found 7 forms and tried 25 paths between them. r²SCAN then made 8 relaxations, screened the saddles that could matter by single points, and made 6 climbing-image elastic bands, from bent starts. No saddle's vibrations were calculated. The search allows one vacancy, within 5.0 Å of the guest, and at most one host atom on a wrong site, so it leaves out clusters of vacancies. This is diffusion through the perfect lattice, while in a real film grain boundaries are often much faster.", "definitions": "The migration barrier is the highest saddle of the lowest path found on which the guest can travel without end, over the defect's lowest form. The pair has to travel as a whole, so the vacancy must also get round the guest, or leave it and come back. A binding energy is positive where the two attract. The activation energies are the highest saddle over the lone guest on its site, with and without the cost of making the vacancy, and hold at low temperature while few guests are paired. But where a vacancy costs less than the binding energy, most guests on these sites are paired in equilibrium, so the one with equilibrium vacancies counts from the pair, and equals the migration barrier. Clusters aren't allowed for. A guest that prefers another sort of site has to pay that difference too. A removed host atom joins the host. A relaxation volume is by how much the defect would swell the crystal at a fixed shape (which the bulk modulus also assumes), and directions are on the conventional cell's three axes.", "known_errors": "Against measurements, the main method's activation energies were 7% off on average (0.23 eV, and at worst 32% too low, for Pt in Pt) for self-diffusion in 9 metals, and 6% off on average (0.22 eV, and at worst 17% too high, for Al in Zr) for 14 solutes in Ni, W, Ti and Zr. Differences between guests in one host were off by 0.28 eV, which is 74% of their mean size, and 10 of the 11 over 0.3 eV had the right sign. That misses our mark for the differences. The barrier wasn't checked apart from the other terms. In tests, a final mesh 1.6 times as dense moved 9 barriers by 0.01 eV on average (0.4% of their size, and 0.03 eV at most), and 21 vacancies' formation energies by 0.03 eV on average (1.4% of their size, and 0.13 eV at most). Cells of twice the size moved 14 barriers by 0.09 eV on average (3.0% of their size, and 0.39 eV at most), and 12 vacancies' formation energies by 0.07 eV on average (2.3% of their size, and 0.29 eV at most). VASP in our DFT code's place moved 7 barriers by 0.01 eV on average (0.3% of their size, and 0.02 eV at most), and 4 vacancies' formation energies by 0.01 eV on average (0.3% of their size, and 0.02 eV at most). The search can miss a lower path or form. Of 53 routes that a test searched again, twice as hard and with other potentials, 4 ended with a saddle or a resting form over 0.1 eV lower, and 2 with one that much higher, by up to 23% of the barrier. Binding energies are less sure in proportion. The denser mesh moved 7 of them by 0.03 eV on average (9% of their size, and 0.06 eV at most), and the larger cells moved 10 by 0.04 eV (10%, and 0.14 eV at most).", "host": {"name": "Re", "structure": "hexagonal close-packed", "space_group": "P6_3/mmc (194)", "r²SCAN lattice constants, Å": [2.759, 2.759, 4.46], "r²SCAN bulk modulus, GPa": 387, "supercell": "96 sites, at least 11.04 Å from their images"}, "values": {"migration barrier, eV": {"r²SCAN": 1.88, "PBEsol": 1.96, "RPBE": 1.72, "optB86b-vdW": 1.83}, "vacancy's formation energy, eV": {"r²SCAN": 3.25, "PBEsol": 3.49, "RPBE": 3.13, "optB86b-vdW": 3.33}, "activation energy with equilibrium vacancies, eV": {"r²SCAN": 5.04, "PBEsol": 5.35, "RPBE": 4.73, "optB86b-vdW": 5.06}, "binding energy of the lowest pair, eV": {"r²SCAN": 0.09, "PBEsol": 0.11, "RPBE": 0.11, "optB86b-vdW": 0.1}, "activation energy at a fixed concentration of vacancies, eV": {"r²SCAN": 1.79, "PBEsol": 1.86, "RPBE": 1.6, "optB86b-vdW": 1.72}, "r²SCAN binding energy of a pair 4.78 Å apart, partly with the quicker settings, eV": 0.05, "the path's highest hop that moves the guest": {"in which": "the guest moves 2.67 Å", "its top over the lowest pair, eV": {"r²SCAN": 1.88, "PBEsol": 1.96, "RPBE": 1.72, "optB86b-vdW": 1.83}}, "directions": "That barrier is for travel within the (0 0 1) plane or any equivalent. A vacancy that goes further than 5.0 Å from the guest wasn't tried, and might open more directions at that barrier.", "migration barrier in all three dimensions (an upper bound), eV": {"r²SCAN": 1.97, "PBEsol": 2.01, "RPBE": 1.87, "optB86b-vdW": 1.95}, "agreement": "r²SCAN, PBEsol, RPBE and optB86b-vdW put the migration barrier from 1.72 to 1.96 eV, a spread of 13% of r²SCAN's value."}, "rates": {"about": "Each is log₁₀ of a rate in s⁻¹, as ν exp(−E/kT) with that functional's energy. ν is 3.4 THz, the frequency in a sine-shaped well of the limiting hop's r²SCAN height, length and mass. That leaves out the entropy and the number of equivalent hops, which can add two or more decades, and an error of 0.1 eV is 0.75 decades at 400 °C.", "one pair's passages over the highest saddle": {"100 °C": {"r²SCAN": -12.8, "PBEsol": -14.0, "RPBE": -10.6, "optB86b-vdW": -12.1}, "400 °C": {"r²SCAN": -1.5, "PBEsol": -2.2, "RPBE": -0.3, "optB86b-vdW": -1.1}, "800 °C": {"r²SCAN": 3.7, "PBEsol": 3.3, "RPBE": 4.5, "optB86b-vdW": 4.0}}, "one guest atom's, with equilibrium vacancies": {"100 °C": {"r²SCAN": -55.5, "PBEsol": -59.7, "RPBE": -51.4, "optB86b-vdW": -55.8}, "400 °C": {"r²SCAN": -25.2, "PBEsol": -27.5, "RPBE": -22.9, "optB86b-vdW": -25.3}, "800 °C": {"r²SCAN": -11.1, "PBEsol": -12.6, "RPBE": -9.7, "optB86b-vdW": -11.2}}}, "the lowest form, in r²SCAN": {"form": "The guest is on a site of Re, 0.02 Å from its centre. Empty site: Re (2.7 Å from the guest).", "guest's nearest atoms' distances, Å": {"Re": [2.72, 2.72, 2.72, 2.73, 2.73, 2.74, 2.74, 2.76, 2.76, 2.78, 2.78]}, "guest's Bader charge, e": -0.52, "guest's Bader volume, Å³": 15.3, "guest's moment, μB": 0.0, "relaxation volume, Å³": -5.2, "atoms around the guest (x y z from it, Å)": "Re 1.37 -2.36 0.00; Re 1.40 -0.77 2.21; Re 1.40 -0.77 -2.21; Re -0.02 1.59 -2.22; Re -0.02 1.59 2.22; Re -1.40 -0.80 -2.22; Re -1.40 -0.80 2.22; Re -1.42 -2.36 0.00; Re 1.37 2.40 0.00; Re -1.38 2.41 0.00; Re -2.78 -0.01 0.00"}, "the highest saddle, in r²SCAN": {"on a hop in which": "the guest moves 2.67 Å", "guest's nearest atoms' distances, Å": {"Re": [2.58, 2.58, 2.58, 2.58, 3.01, 3.01, 3.01, 3.01]}, "guest's Bader charge, e": -0.37, "guest's Bader volume, Å³": 17.1, "guest's moment, μB": 0.0, "relaxation volume, Å³": -2.1, "atoms around the guest (x y z from it, Å)": "Re 2.23 0.41 -1.22; Re 0.76 -2.14 -1.22; Re -2.23 -0.41 1.22; Re -0.77 2.14 1.22; Re 2.05 1.91 1.09; Re 0.63 2.73 -1.09; Re -0.63 -2.73 1.09; Re -2.05 -1.91 -1.09; Re 0.66 -0.38 -3.29; Re -0.66 0.38 3.30"}, "path": {"about": "Energies here are r²SCAN's with the quicker settings, over form A, which is the lowest with the final ones. These hops can be repeated without end, and each round advances the guest by 1.38 Å along [1 0 0] on average.", "forms": {"A": {"energy, eV": 0.0, "form": "The guest is on a site of Re, 0.02 Å from its centre. Empty site: Re (2.7 Å from the guest)."}, "B": {"energy, eV": -0.01, "form": "The guest is on a site of Re, 0.04 Å from its centre. Empty site: Re (4.5 Å from the guest)."}, "C": {"energy, eV": 0.09, "form": "The guest is on a site of Re, 0.04 Å from its centre. Empty site: Re (2.7 Å from the guest)."}}, "hops": [{"from": "B", "to": "C", "in which": "an atom of Re moves 2.69 Å", "top, eV": 1.8}, {"from": "C", "to": "C", "in which": "the guest moves 2.67 Å", "top, eV": 1.95}, {"from": "C", "to": "B", "in which": "an atom of Re moves 2.69 Å", "top, eV": 1.8}]}, "run_times": ["r²SCAN relaxation of the perfect supercell, in our DFT code (96 atoms): 49 s on 16 vCPUs (AMD EPYC).", "r²SCAN single points at the full cutoff, on the fine mesh with a search for lower electronic states, and on the coarse mesh, in our DFT code, 2 runs (95 to 96 atoms): 520 to 532 s each on 16 vCPUs (AMD EPYC).", "single points in PBEsol, RPBE, optB86b-vdW, in our DFT code, 2 runs (95 to 96 atoms): 114 to 126 s each on 8 vCPUs (AMD EPYC).", "relaxations of a reference crystal or molecule in each functional, in our DFT code, 4 runs (1 to 2 atoms): 7 to 15 s each on 8 vCPUs (AMD EPYC, Intel Xeon).", "a search for forms and paths with the learned potential PET-OMat-S 1.0, which only proposes structures (95 atoms): 169 s on 8 vCPUs (AMD EPYC).", "a stretch of the search for the lowest path, which is many r²SCAN relaxations and elastic bands, in our DFT code (95 atoms): 112 s on one H100.", "r²SCAN single points at the full cutoff, on the fine mesh with a search for lower electronic states, and on the coarse mesh, in our DFT code, 7 runs (95 to 96 atoms): 31 to 38 s each on one H100.", "single points in PBEsol, RPBE, optB86b-vdW, in our DFT code, 2 runs (95 to 96 atoms): 12 to 32 s each on one H100.", "a search for single sites' forms with the learned potential PET-OMat-S 1.0, which only proposes structures, 2 runs (95 to 96 atoms): 36 to 129 s each on 4 vCPUs (AMD EPYC).", "r²SCAN relaxations of one site, in our DFT code, 2 runs (95 to 96 atoms): 41 to 83 s each on 8 vCPUs (AMD EPYC, AMD EPYC 9755)."]}